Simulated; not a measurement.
{"formula": "NaLiAl2Te4", "space_group": "I-4", "property": "refractive index and optical absorption", "method": {"name": "r²SCAN+rVV10 by independent particles, moved to HSE06's gap, without excitons, local fields, phonons or spin–orbit coupling", "program": "dft", "known_error": "In our tests on 54 crystals with direct gaps over 1.2 eV, it missed the refractive index measured below the gap by 3% on average, while Abbe numbers were about a quarter too high, and absorption near the edge was often only half the measured."}, "notes": ["If p, d or f levels of Te form a band edge, spin–orbit coupling mixes them, which can brighten a weak or forbidden transition, though not one that parity forbids, and can shrink the spread between polarisations.", "The onsets share the error of HSE06's gap. In our tests on 150 semiconductors to which it gave 1 to 4 eV, HSE06 missed the measured gap by 0.3 eV on average, and was up to about 1 eV too narrow in ionic ones.", "The remaining notes are on the crystal's structure and ground state.", "The gap in r²SCAN+rVV10 is typically 20 to 30% too narrow, by our tests.", "With spin–orbit coupling a gap in r²SCAN+rVV10 is usually too narrow, so it needn't be nearer the real one than the gap without."], "caution": "Some of these results are doubtful; see the notes after them.", "structure": {"cell": {"a": 6.75, "c": 11.151}, "sites": [["Na", "2a", 0, 0, 0], ["Li", "2c", 0, 0.5, 0.25], ["Al", "2b", 0, 0, 0.5], ["Al", "2d", 0, 0.5, 0.75], ["Te", "8g", 0.2123, 0.2387, 0.632]], "relaxed_in": "r²SCAN+rVV10", "starting_structure": "a calculated one from the Open Quantum Materials Database"}, "values": {"refractive_index_at_long_wavelengths": 2.35, "electronic_permittivity": 5.54, "refractive_index_at_589_nm": 2.51, "refractive_index_at_589_nm_by_polarisation": {"across c": 2.52, "along c": 2.5}, "birefringence_at_long_wavelengths": 0.026, "birefringence_at_589_nm": 0.017, "abbe_number": 11, "onset_of_direct_absorption_at_1_per_μm_eV": 3.49, "onset_above_band_gap_eV": 0.27, "onset_of_direct_absorption_at_10_per_μm_eV": 3.68, "direct_absorption_at_589_nm_per_μm": 0, "efficiency_of_an_ideal_solar_cell_0.5_μm_thick_by_direct_absorption_percent": 1.3}, "ground_state": {"method": "r²SCAN+rVV10", "program": "dft", "energy_above_hull_meV_per_atom": 21, "magnetic_order": "none"}, "notes_on_the_results": {"notes": ["Every transition is moved up by 0.42 eV, which makes the least direct gap 3.22 eV, as in HSE06. That is also its band gap.", "The transition across r²SCAN+rVV10's least direct gap, at Γ, is forbidden or nearly so: its Kane energy 2|p|²/m is under 0.01 eV. The first transition at that point whose mean Kane energy is 1 eV or more lies 0.20 eV higher.", "Some polarisation reaches 1 per μm at 3.44 eV, and at 3.60 eV all of them do, a spread of 0.16 eV. By axis, it is first reached at 3.60 eV across c and 3.44 eV along c.", "Up to 10 eV, the mean ε₂, smoothed by 0.1 eV, has a peak of 13 at 5.2 eV.", "Spin–orbit coupling, which is left out, narrows the least direct gap by 0.22 eV, and may move the onsets by as much."]}, "run_times": {"this_property": ["HSE06 single point with band energies (8 atoms, 32 k-points, bands at 6 k-points): 9 s on 16 vCPUs (AMD EPYC).", "r²SCAN+rVV10 single point with independent-particle optics (8 atoms, 4×4×4 k-mesh, 86 bands, k·p interpolation between the k-points): 61 s on 4 vCPUs (Intel Xeon).", "r²SCAN+rVV10 single point with independent-particle optics (8 atoms, 4×4×4 k-mesh, 1 k-point for the optics, 19 empty bands): 43 s on 4 vCPUs (Intel Xeon).", "Together these used 9.3 vCPU-minutes."]}}